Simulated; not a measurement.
{"formula": "Ba2AgSb", "space_group": "Fm-3m", "property": "point defect", "of": {"defect": "Te on Sb's site"}, "method": {"name": "HSE06 supercell at one k-point, with the atoms held where r²SCAN+rVV10 left them after a search in PBEsol, and corrected for its size", "program": "VASP 6.6.1, with our DFT code for the band gap and the permittivities, and pydefect 0.10.1 for the correction"}, "notes": ["Charges from +1 to −1 were calculated, in a supercell of 48 atoms whose images lie 11.7 Å apart. There, at one mean-value k-point, away from Γ, VASP relaxed ten defect structures with PBEsol, and then, with r²SCAN+rVV10, the best at each charge that the defect held. A relaxation stops, often at its first step in the second functional, once it is predicted to gain under 4 meV more in the first or 8 meV in the second, and that gain is counted. One that runs out of steps may have up to 50 meV left. The size correction (after Kumagai and Oba) uses a static permittivity of 34.", "Only the nearest neighbours are listed, so longer bonds may be left out.", "A shallow level's depth isn't the hybrid's own, since the model takes its mass and permittivity from the study in r²SCAN."], "caution": "Some of these results are doubtful; see the notes after them.", "structure": {"cell": {"a": 8.259}, "sites": [["Ba", "8c", 0.25, 0.25, 0.25], ["Ag", "4a", 0, 0, 0], ["Sb", "4b", 0.5, 0.5, 0.5]], "relaxed_in": "r²SCAN+rVV10", "starting_structure": "a calculated one from the Alexandria database"}, "values": {"host_band_gap_eV": 0.48, "stable_charges": [1, 0], "transition_levels": [{"charges": "+1/0", "above_valence_band_eV": 0.48, "below_conduction_band_eV": 0.0, "kind": "shallow donor"}]}, "ground_state": {"method": "r²SCAN+rVV10", "program": "our DFT code", "energy_above_hull_meV_per_atom": 48, "magnetic_order": "none"}, "notes_on_the_results": {"notes": ["VASP then ran HSE06 on two of the defect's structures and on the perfect cell, with the atoms held. Those are the states that were stable in r²SCAN or might become so, and the hybrid hasn't tested any other charge. The valence-band top is the perfect cell's highest level, moved by r²SCAN's step from its k-point to the true top, and the gap of 0.5 eV is HSE06's by our DFT code. These values leave out spin–orbit coupling, which hardly changes the ground state's gap.", "As the Fermi level rises through the gap, the defect's charge goes from +1 to 0. (+1/0) is shallow: no deeper state of its electron was found, and a hydrogen-like model with a calculated band mass of 0.18 free-electron masses binds it by under 0.01 eV. No negative state was found to be stable in the gap.", "Counting from the valence-band top, the study from r²SCAN+rVV10's energies, in the same gap, has (+1/0) shallow, under 0.01 eV from the conduction-band bottom by a hydrogen-like model.", "At a charge of +1, it has 8 Ba at 3.58 to 3.63 Å and 6 Ag at 4.15 Å, where Sb had 8 Ba at 3.58 Å and 6 Ag at 4.13 Å.", "In HSE06 some of the charge is in a band at a charge of 0, so that state is left out.", "At a charge of −1 the extra electrons spread widely from each of the search's usual starting structures that settled in PBEsol, whose conduction band lies too low. So four distorted starting structures were relaxed again at a k-point where that band lies 0.21 eV higher. None gave a settled structure with those electrons localised in the gap. A DX centre isn't ruled out.", "These further numbers aren't settled. A state at a charge of 0 isn't counted, since some of the charge is in a band. If it is counted, then by HSE06's own states, at +1 and 0, (+1/0) lies 0.10 eV inside the conduction band. The energy of so spread an electron depends on the cell. At its one k-point, the perfect crystal's lowest empty level lies 0.27 eV above the conduction-band bottom, and the electron gains up to 0.08 eV by exchange with itself.", "The remaining notes are on the crystal's structure and ground state.", "In r²SCAN+rVV10, a gap as narrow as this crystal's is often half the real one, or less."], "on_the_method": {"known_error": "Twenty donors' levels were 0.13 eV from measured ones on average, but the eight deeper than 0.1 eV were 0.3 off and the worst 1.2."}}, "run_times": {"this_property": ["Our DFT code, r²SCAN single point, 2 runs (4 atoms): 5 s (4×4×4 k-mesh) and 6 s (7×7×7 k-mesh) on 4 vCPUs (AMD EPYC).", "Our DFT code, r²SCAN single point with band energies, 4 runs (4 atoms, 6×6×6 k-mesh): from 5 s (bands at 7 k-points) to 8 s (bands at 49 k-points) on 4 vCPUs (AMD EPYC), summing to 26 s.", "Our DFT code, HSE06 single point with band energies (4 atoms, 5×5×5 k-mesh, bands at 5 k-points): 57 s on 16 vCPUs (AMD EPYC).", "Our DFT code, r²SCAN single point with band energies (4 atoms, 5×5×5 k-mesh, bands at 4 k-points): 5 s on 4 vCPUs (Intel Xeon).", "Our DFT code, r²SCAN DFPT Γ-point phonons, permittivity and Born charges with their ground state (4 atoms, 6×6×6 k-mesh, 9×9×9 k-mesh for the density and further k-points of its own for the field's response): 98 s on 4 vCPUs (Intel Xeon).", "pydefect, finite-size charge corrections, 10 runs: 2 to 3 s each on 4 vCPUs, summing to 21 s.", "Its runs, timed or not, include those on the perfect crystal, and the semilocal search for the defect's structures."]}}